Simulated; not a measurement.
{"film": "amorphous In–Ga–Zn oxide (In:Ga:Zn = 2:3:1)", "defect": "one H in an oxygen vacancy", "series": "Single H atoms in oxygen vacancies in amorphous In–Ga–Zn oxide (In:Ga:Zn = 2:3:1), from site to site", "method": "Plane-wave PAW DFT in our DFT code, at the one k-point (¼, ¼, ¼) and at the film's own fixed lattice. r²SCAN found the structures, with the middle of a smooth cutoff at 330 eV in the searches and then at 540 eV. HSE06, DD-PBE0 and HISS are single points at those structures, at 510 eV. DD-PBE0 has 1/ε∞ = 0.282 of exact exchange, by the film's calculated ε∞, and HISS is a double range-separated hybrid. An even number of electrons was relaxed without spin, and then tested for a lower magnetic state in r²SCAN, but in the hybrids only at saddles with a narrow gap. \"HSE06, relaxed\" is no single point, but has each structure converged again in HSE06. At each charge DFT relaxed starting structures about the site, and for a full shell that stayed there a learned potential proposed more. The lowest form at the site was taken, which needn't be the lowest in the cell. Where hops were searched, it then settled, step by step, into any lower minimum that it reaches with its electrons kept, either over less than 0.2 eV or, if that minimum is no hop away, by a way no higher than its lowest hop. Values are for the settled form unless they say otherwise. Only forms with the H on metal were searched, and a hydroxyl beside trapped electrons may lie lower. Further electrons count as the defect's if a metal within 4.2 Å of the H has a good share of them, so their trap may be a new bond beside it. Some starts at −1 moved metals or an O by 1 to 3 Å to make room for one, and how fast such a form arises is unknown. The learned potential followed up only the first round of those starts, and only where that gave a new or lower form. A formation energy has the Fermi level at the conduction edge, counts O from ½O₂ and H from ½H₂ at rest, and has Kumagai and Oba's correction for a charge's images. A level (q/q′) is the Fermi level at which those charges tie. Levels are counted from the same method's conduction edge in the perfect cell, with its atoms at rest, so a negative one is in the gap and a positive one in the band. That edge is at Γ, from a 2×2×2 mesh. Electrons that spread over more than a quarter of the atoms are the band's, and give no value. Atoms' shares and charges, lengths and harmonic wavenumbers are r²SCAN's. A free energy adds the ideal gas and three modes for each atom that comes or goes, and no other change in the film's vibrations or edges. To see whether the glass itself had relaxed, each full shell's form was undone, with any missing O put back in the best of up to 25 holes. A form one hop away wasn't, and may include such a gain. It's the end of one of the lowest few hops, and others may end lower. In, Ga and Zn count as bonded to O within 2.65, 2.35 and 2.5 Å, and to H within 2.45, 2.2 and 2.25. A bond to O is broken or made if it passes that by 0.15 Å on both sides. Coordinates are in Å from the O, the vacant site, the H or the middle of two H.", "film's_making": "The film is modelled by 8 cubic, periodic and stoichiometric cells of 174 atoms, with no surface and no hydrogen of their own. A learned potential cooled each from a melt, at 10 K/ps from 1,900 to 700 K, at no pressure. r²SCAN relaxed the cells to zero pressure, though a cube keeps a shear stress of about 1 GPa, and aged them: it put a vacancy (neutral, and +2) or a proton at each O, or a hydride beside each metal atom, relaxed, undid that and relaxed again, and kept any form that was over 0.04 eV lower with no O–O or metal–metal bond. A wider search can still find lower ones. A sputtered or ALD film isn't made so, and its structure may differ.", "known_errors": "At 34 sites r²SCAN's search was repeated with twice the effort and another seed. Of their 60 forms, 49 kept their energy within 0.05 eV. Seven came out lower, by up to 0.4 eV (about 30% of r²SCAN's gap), and four higher, by up to 0.75. Forms in five compositions were relaxed again in cells eight times as large, in r²SCAN at the lower cutoff and with no new search. Some bare vacancies then gave their electrons to the band, and fell by 0.4 to 1.5 eV (30% of r²SCAN's gap or more), so the small cell can hold forms that a film wouldn't. They were all three neutral ones whose filled level lay within 0.3 eV of the conduction edge, three of 13 from there to 0.7, and seven of nine at +1 within 0.6, but none of 13 deeper forms. With electrons kept at the defect, 39 levels moved by 0.05 eV (root mean square; 4% of that gap), and 81 formation energies by 0.06, but 20 others, in which more than five atoms move over 0.5 Å, by 0.18 (15%). At the same structures, 16 r²SCAN levels differed in VASP by 0.04 eV, and 40 formation energies by 0.07 (root mean squares; 3 and 5% of the gap). From each method's conduction edge, 29 levels lay on average 0.57 eV higher in r²SCAN than in the RPA with G₀W₀'s edge, and 0.40 higher in HSE06 (19 and 14% of G₀W₀'s gap). DD-PBE0's and HISS's differed from the RPA's by 2 and 5% of it (root mean squares), though their gaps are 17% wider. Those tests were made before starts that rearrange the film were added at −1. With about twice the starts, that form's energy then stayed within 0.05 eV at 11 of 16 sites, fell at two, by up to 0.7 eV (about half of r²SCAN's gap), and rose at three, by up to 0.5. In cells eight times as large, 20 forms with two electrons trapped beside one H were relaxed again too. Five of the nine whose filled level lay over r²SCAN's conduction edge or within 0.3 eV of it gave them to the band, but none of 11 deeper ones. With their electrons kept, their levels moved by 0.05 eV (root mean square; 3% of r²SCAN's gap). ", "lab_check": "We found no measured thermodynamic level or formation energy of this defect in an amorphous film, so those and their trends with composition are unchecked. In crystalline ZnO, r²SCAN makes H on an O site a shallow donor, as is observed. Five of hydrogen's harmonic wavenumbers in crystalline ZnO and In₂O₃ were 5.3% from measured ones in r²SCAN (root mean square, with the stretches' anharmonicity taken out), which just misses our bar of 5%. This defect's two were 8% low and 5% high. HSE06's gap of amorphous InGaZnO₄ is 21% under measured ones, and DD-PBE0's and HISS's are 8 to 9% over.", "cell": {"atoms": "In24 Ga36 Zn12 O102", "side_Å": 13.03, "film's_density_g/cm³": 5.81}, "site": "cell 1, site 82 (In2GaZn), an O that was chosen at random, apart from its cell's others", "that_O_in_the_perfect_film": {"its_metals_(and_how_many_O_each_has)": "Ga at 1.86 Å (4 O), Zn at 2.05 Å (4 O), In at 2.10 Å (6 O), In at 2.30 Å (6 O)", "Bader_charge_e": -1.3, "electron's_potential_energy_over_the_mean_at_O_eV": 0.0, "atoms_within_3.5_Å_xyz": "O 0.00 0.00 0.00; Ga 1.21 0.43 1.34; Zn 1.20 -1.53 -0.64; In -1.99 -0.63 0.17; In -0.20 1.45 -1.78; O 2.48 -0.21 0.17; O -1.82 0.14 -1.86; O -1.26 -2.61 -0.32; O -1.87 -0.10 2.32; O -1.45 2.65 -0.27; O 1.02 2.11 1.96; O 1.22 -0.81 2.78; O 1.28 2.76 -1.15; O 0.75 -2.43 -2.30"}, "cell's_gap_eV": {"r²SCAN": 1.36, "HSE06": 2.52, "DD-PBE0": 3.54, "HISS": 3.45, "HSE06, relaxed": 2.57}, "calculated_static_permittivity_in_the_correction": 12.9, "charges": [{"charge": "+1", "starting_structures": "28", "hydrogen_is": "H on metal", "hydrogen": [{"nearest_O_Å": 2.431, "its_metals": "Ga at 1.60 Å (3 O), In at 1.92 Å (5 O)", "Bader_charge_e": -0.47}], "from_the_chosen_site_Å": 0.58, "film's_change": {"furthest_move": "O by 0.55 Å", "move_over_0.5_Å": "1 O"}, "atoms_within_3.5_Å_xyz": "H 0.00 0.00 0.00; Ga 1.32 0.32 0.85; In -1.75 -0.74 -0.28; O 2.34 -0.05 -0.66; O -1.67 -0.19 1.84; O -1.16 -0.12 -2.25; O 1.29 2.03 1.44; O 1.48 -0.93 2.24; O -1.16 2.51 -0.82; In 0.09 1.51 -2.46; Zn 1.87 -1.75 -1.34; O -0.92 -2.66 -0.77; In 0.47 3.44 0.09", "H's_wavenumbers_cm⁻¹": [1957, 822, 508], "formation_energy_eV": {"r²SCAN": 3.08, "HSE06": 3.15, "DD-PBE0": 3.62, "HISS": 3.79, "HSE06, relaxed": 3.17}, "of_which_the_images'_correction_in_r²SCAN_eV": 0.11, "a_lower_form_one_hop_away": {"hop": "H moves among the metals", "barrier_in_r²SCAN_eV": 1.15, "formation_energy_eV": {"r²SCAN": 2.67, "HSE06": 2.77, "DD-PBE0": 3.22, "HISS": 3.36, "HSE06, relaxed": 2.79}}, "to_add_for_a_free_energy_eV": {"for its O, against 0.2 bar of O₂": {"100 °C": -0.4}, "for its H, against 0.05 bar of H₂": {"100 °C": 0.32, "250 °C": 0.43}, "note": "Those two gases can't be in equilibrium together. In H₂, water sets a far lower potential for O, which wasn't calculated."}}, {"charge": "0", "starting_structures": "6, of which 3 gave electrons to the conduction band", "hydrogen_is": "H on metal", "hydrogen": [{"nearest_O_Å": 2.578, "its_metals": "Ga at 1.65 Å (3 O), In at 1.95 Å (5 O)", "Bader_charge_e": -0.49}], "trapped_electrons": {"of_the_highest_filled_level": "In with 4 O has 22% (and gains 0.39 e), In with 5 O has 16% (and gains 0.27 e)", "closest_of_those_metals": "In–In at 3.54 Å, against 3.77 in the perfect film"}, "from_the_chosen_site_Å": 0.52, "film's_change": {"furthest_move": "O by 2.81 Å", "move_over_0.5_Å": "4 O, 1 Zn, 1 In and 1 Ga", "bonds_broken": "4 In–O", "bonds_made": "3 In–O and 1 Zn–O"}, "trapped_electrons'_Kohn–Sham_level_eV": {"r²SCAN": -0.51, "HSE06": -1.07, "DD-PBE0": -1.97, "HISS": -1.63}, "formation_energy_eV": {"r²SCAN": 5.31, "HSE06": 5.35, "DD-PBE0": 5.44, "HISS": 5.93}}, {"charge": "−1", "starting_structures": "74, of which 48 gave electrons to the conduction band, 3 went to another place or bonding and 2 trapped their charge elsewhere in the film", "hydrogen_is": "H on metal", "hydrogen": [{"nearest_O_Å": 2.469, "its_metals": "Zn at 1.82 Å (3 O), In at 2.05 Å (5 O)", "Bader_charge_e": -0.49}], "trapped_electrons": {"of_the_highest_filled_level": "Ga with 3 O has 19% (and gains 0.58 e), In with 4 O has 18% (and gains 0.58 e)", "closest_of_those_metals": "Ga–In at 2.70 Å, against 3.57 in the perfect film"}, "from_the_chosen_site_Å": 2.46, "film's_change": {"furthest_move": "O by 0.58 Å", "move_over_0.5_Å": "1 O, 1 Ga and 1 In", "bonds_broken": "1 In–O", "bonds_made": "1 Ga–O"}, "atoms_within_3.5_Å_xyz": "H 0.00 0.00 0.00; Zn 0.03 -1.50 1.04; In -1.51 1.37 -0.24; O 0.77 -0.22 2.34; O -0.90 0.77 -2.22; In 1.12 1.08 -2.09; O -0.73 -2.63 -0.37; In 2.42 0.47 1.25; O -0.27 2.74 0.70; O 1.88 -1.04 -2.03; O -2.99 -0.03 0.07; O 2.48 1.56 -0.57; O 2.74 -1.58 1.02; In 0.83 -2.81 -1.74; Ga -0.73 0.23 3.33", "H's_wavenumbers_cm⁻¹": [1156, 792, 647], "trapped_electrons'_Kohn–Sham_level_eV": {"r²SCAN": -0.6, "HSE06": -1.25, "DD-PBE0": -2.16, "HISS": -1.82, "HSE06, relaxed": -1.31}, "formation_energy_eV": {"r²SCAN": 4.95, "HSE06": 4.67, "DD-PBE0": 4.33, "HISS": 4.85, "HSE06, relaxed": 4.63}, "of_which_the_images'_correction_in_r²SCAN_eV": 0.1, "to_add_for_a_free_energy_eV": {"for its O, against 0.2 bar of O₂": {"100 °C": -0.4}, "for its H, against 0.05 bar of H₂": {"100 °C": 0.28}, "note": "Those two gases can't be in equilibrium together. In H₂, water sets a far lower potential for O, which wasn't calculated."}}], "level_(+1/−1)_from_the_conduction_edge_eV": {"r²SCAN": 0.94, "HSE06": 0.76, "DD-PBE0": 0.35, "HISS": 0.53, "HSE06, relaxed": 0.73}, "that_level_with_the_lower_forms_one_hop_away_eV": {"r²SCAN": 1.14, "HSE06": 0.95, "DD-PBE0": 0.55, "HISS": 0.74, "HSE06, relaxed": 0.92}, "stable_charge_at_the_conduction_edge,_before_any_hop": {"r²SCAN": "+1", "HSE06": "+1", "DD-PBE0": "+1", "HISS": "+1", "HSE06, relaxed": "+1"}, "those_methods_agree_on_it": true, "formation_energy_of_this_site's_vacancy_with_no_H,_before_any_settling_elsewhere,_by_charge_eV": {"+2": {"r²SCAN": 2.33, "HSE06": 2.6, "DD-PBE0": 3.54, "HISS": 3.73, "HSE06, relaxed": 2.62}, "0": {"r²SCAN": 3.43, "HSE06": 3.26, "DD-PBE0": 3.36, "HISS": 3.81, "HSE06, relaxed": 3.25}}, "energy_of_filling_it_from_H₂,_for_each_H,_with_electrons_at_the_conduction_edge_eV": {"from charge 0 to +1": {"r²SCAN": -0.35, "HSE06": -0.11, "DD-PBE0": 0.25, "HISS": -0.02, "HSE06, relaxed": -0.08}, "from charge +2 to +1": {"r²SCAN": 0.74, "HSE06": 0.55, "DD-PBE0": 0.07, "HISS": 0.06, "HSE06, relaxed": 0.55}}, "notes": ["At charge 0, in r²SCAN, the highest filled level lies over the conduction edge or within 0.6 eV of it, so in a larger cell the band may take its electrons.", "At charge 0, relaxing in HSE06 led to another structure, with a move of 0.5 Å, so that has no value.", "At charge −1, a start whose charge was trapped further off, and so doesn't count as this defect's, lay 0.1 eV lower in the search."], "note_on_the_runs": "A run of rough relaxations has up to four, with the time of all and the steps of the longest.", "run_times": ["rough r²SCAN relaxations of a search, in our DFT code, 12 runs (174 atoms): 43 to 592 s each on 8 vCPUs (AMD EPYC).", "relaxations with a learned potential, and not DFT, 2 runs (174 atoms): 7 to 8 s each on one shared H100.", "rough r²SCAN relaxations of a search, in our DFT code, 31 runs (174 atoms): 143 to 2,606 s each on 4 vCPUs (AMD EPYC, Intel Xeon).", "r²SCAN relaxation and single point, in our DFT code, 3 runs (174 atoms): 171 to 330 s each on 8 vCPUs (AMD EPYC).", "single points in HSE06, DD-PBE0, HISS, with the search for lower states, in our DFT code, 3 runs (174 atoms): 42 to 158 s each on one H100.", "HSE06 relaxation and single point, in our DFT code, 3 runs (174 atoms): 24 to 73 s each on one H100.", "r²SCAN force constants by finite differences, in our DFT code, 3 runs (174 atoms): 170 to 346 s each on 8 vCPUs (AMD EPYC, Intel Xeon).", "the molecule O₂ in each method, in our DFT code (2 atoms): 42 s on one H200.", "the molecule H₂ in each method, in our DFT code (2 atoms): 59 s on one H200.", "rough r²SCAN relaxations of a search, in our DFT code (174 atoms): 13 s on one H200.", "r²SCAN relaxation and single point, in our DFT code (174 atoms): 17 s on one H200.", "single points in HSE06, DD-PBE0, HISS, with the search for lower states, in our DFT code (174 atoms): 57 s on one H200.", "HSE06 relaxation and single point, in our DFT code (174 atoms): 25 s on one H200.", "single points in r²SCAN, HSE06, DD-PBE0, HISS, with the search for lower states, in our DFT code (174 atoms): 138 s on one H200.", "single points in HSE06, with the search for lower states, in our DFT code (174 atoms): 40 s on one H200."]}